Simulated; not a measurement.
{"formula": "Dy3Se4", "space_group": "I-43d", "property": "plasma frequency and Fermi velocity", "method": {"name": "r²SCAN", "program": "Our DFT code and BoltzTraP2 26.3.1", "known_error": "In our tests on 28 metals, its plasma frequencies missed the measured ones by 13% in the median and were mostly too high, most of all in the magnets Fe and FeSn, at 1.7 and 2.6 times the measured."}, "notes": ["BoltzTraP2 interpolated the bands from 35 irreducible k-points. The sums over the Fermi surface are at 300 K, without spin–orbit coupling. The plasma frequency is Drude's, unscreened. All electrons are taken to have one mean free path λ, which isn't calculated. Correlations that make electrons heavier are left out.", "The remaining notes are on the crystal's structure and ground state.", "A real form can lie above another if it is made at high pressure or temperature. DFT can also misrank two forms, as r²SCAN puts rutile above anatase, and hcp Co above bcc.", "Dy is calculated as trivalent, with its 4f electrons held in the core, so their moment and levels are left out. Its PAW file is pslibrary's, regenerated with an added f projector that was set by agreement with VASP."], "structure": {"cell": {"a": 8.655}, "sites": [["Dy", "12a", 0.375, 0, 0.25], ["Se", "16c", 0.0705, 0.0705, 0.0705]], "relaxed_in": "r²SCAN", "starting_structure": "a calculated one from the Materials Project"}, "values": {"plasma_frequency_eV": 2.58, "rms_fermi_velocity_1e5_m_per_s": 2.99, "resistivity_times_mean_free_path_1e-16_ohm_m2": 23.1}, "ground_state": {"method": "r²SCAN", "program": "our DFT code", "energy_above_hull_meV_per_atom": 124, "magnetic_order_without_4f_moments": "none"}, "notes_on_the_results": {"notes": ["On their own k-mesh, these sums have 0.66 states per eV and atom at the Fermi level.", "The remaining notes are on the crystal's structure and ground state.", "The crystal lies 124 meV per atom above another structure of this formula, one built by analogy with a form of Dy₃Se₂S₂, in space group C2/m."]}, "run_times": {"this_property": ["Our DFT code, r²SCAN single point with band energies (14 atoms, 6×6×6 k-mesh, bands at 20 k-points): 30 s on 4 vCPUs (AMD EPYC).", "Our DFT code, r²SCAN single point with band energies, 2 runs (14 atoms, 6×6×6 k-mesh): 12 s (bands at 35 k-points) and 48 s (bands at 320 k-points) on 16 vCPUs (AMD EPYC).", "BoltzTraP2, band interpolation and Boltzmann transport, 2 runs (14 atoms, 5 bands): 3 s (20 irreducible k-points) and 3 s (35 irreducible k-points) on 4 vCPUs (AMD EPYC).", "Together these used 18 vCPU-minutes."]}}